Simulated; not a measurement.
{"formula": "TiCr2Co9", "space_group": "R3m", "property": "electric field gradients and quadrupole couplings", "method": {"name": "r²SCAN", "program": "dft", "known_error": "In our tests on 74 crystals, none a known magnet or with a U, 83 quadrupole couplings lay typically 10% from the measured ones, but small ones can be far off, and in four salts with nearly degenerate d orbitals Fe's Mössbauer splittings were mostly 1.6 to 3 times too large."}, "notes": ["The gradients are for atoms at rest. Vzz is the tensor's principal value of largest size. A coupling is the size of eQVzz/h, for the isotope's tabulated quadrupole moment Q (Stone, IAEA, INDC(NDS)-0833, 2021). A site's number counts its element's sites in the structure's order.", "The gradients are those of the magnetic state, whose order, uneven filling of the orbitals or slight distortion can give a site a gradient or an asymmetry that the structure's symmetry forbids. Where it makes a site's atoms differ, the largest is given. An NQR line leaves out the hyperfine field of that order, which would split it.", "The remaining notes are on the crystal's structure and ground state.", "r²SCAN puts the magnetic metals Cr, Fe and Co too low in energy beside many of their compounds, so one that has been made can seem unstable, most of all where that element is among its competing phases.", "r²SCAN can give a metal moments that are too large, or that the real one lacks, and can choose the wrong order."], "caution": "Some of these results are doubtful; see the notes after them.", "values": {"sites": {"Ti": {"Vzz_1e21_V_per_m2": -0.94, "asymmetry": 0.0, "isotope": "49Ti", "quadrupole_coupling_size_MHz": 5.61, "highest_NQR_line_MHz": 1.2}, "Cr1": {"Vzz_1e21_V_per_m2": -0.82, "asymmetry": 0.0, "isotope": "53Cr", "quadrupole_coupling_size_MHz": 2.99, "highest_NQR_line_MHz": 1.49}, "Cr2": {"Vzz_1e21_V_per_m2": -0.34, "asymmetry": 0.0, "isotope": "53Cr", "quadrupole_coupling_size_MHz": 1.23, "highest_NQR_line_MHz": 0.613}, "Co1": {"Vzz_1e21_V_per_m2": -2.33, "asymmetry": 0.94, "Vzz_axis": "at 79° to its shortest bond (to Co)", "isotope": "59Co", "quadrupole_coupling_size_MHz": 23.7, "highest_NQR_line_MHz": 4.59}, "Co2": {"Vzz_1e21_V_per_m2": -2.67, "asymmetry": 0.82, "Vzz_axis": "at 71° to its shortest bond (to Co)", "isotope": "59Co", "quadrupole_coupling_size_MHz": 27.1, "highest_NQR_line_MHz": 5.38}, "Co3": {"Vzz_1e21_V_per_m2": 1.34, "asymmetry": 0.68, "Vzz_axis": "at 76° to its shortest bond (to Co)", "isotope": "59Co", "quadrupole_coupling_size_MHz": 13.6, "highest_NQR_line_MHz": 2.78}}}, "structure": {"cell": {"a": 5.027, "c": 18.391}, "sites": [["Ti", "3a", 0, 0, 0], ["Cr", "3a", 0, 0, 0.2222], ["Cr", "3a", 0, 0, 0.4392], ["Co", "9b", 0.1622, 0.8378, 0.5523], ["Co", "9b", 0.1612, 0.8388, 0.7774], ["Co", "9b", 0.1706, 0.8294, 0.332]], "relaxed_in": "r²SCAN", "starting_structure": "a calculated one, made by putting other elements into a structure from the Materials Project or the Crystallography Open Database and relaxing it with the learned potential PET-OMat"}, "ground_state": {"method": "r²SCAN", "program": "dft", "energy_above_hull_meV_per_atom": 123, "magnetic_order": "ferrimagnetic"}, "notes_on_the_results": {"notes": ["By Löwdin's projections, Co1's d orbitals hold 7.83 electrons, and dxy + dx²−y² − (dxz + dyz)/2 − dz² is −0.08, with z along the axis of Vzz; Co2's d orbitals hold 7.83 electrons, and dxy + dx²−y² − (dxz + dyz)/2 − dz² is −0.07, with z along the axis of Vzz; Co3's d orbitals hold 7.83 electrons, and dxy + dx²−y² − (dxz + dyz)/2 − dz² is +0.10, with z along the axis of Vzz. These counts move charge from anions to cations, so they compare only between sites with like neighbours, and to about 0.03 electron. A positive imbalance makes Vzz more positive, but uneven p orbitals, which aren't counted, often outweigh it.", "At Ti, Cr1 and Cr2, a coarser mesh of k-points may change the gradient by up to a quarter, or by 0.04 × 10²¹ V/m² where it is small.", "Where the asymmetry is near 1, Vzz's sign and axis say little."]}, "run_times": {"this_property": ["r²SCAN single point with electric field gradients, 2 runs (12 atoms, spin-polarised): 77 s (700 k-points) and 2.2 min (1,600 k-points) on 16 vCPUs (AMD EPYC).", "r²SCAN single point (12 atoms, 700 k-points, spin-polarised): 76 s on 16 vCPUs (AMD EPYC).", "Together these used 75 vCPU-minutes."]}}